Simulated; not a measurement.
{"material": "amorphous SiO₂/largely crystalline HfO₂ with an oxide layer of 75% Sn and 25% Y", "family": "dipole layers between amorphous silica and largely crystalline hafnia", "design": {"dopant": "Sn", "codopant": "Y", "share": 25}, "added_cations_1e14_per_cm2": {"Sn": 5.44, "Y": 1.81}, "method": "Learned potentials made this structure. NEP89 quenched the two films, and PET-MAD relaxed them, and then, with every mass set to 25 u, melted the middle of the stack at 5000 K, held it at 3200 K for 4.5 ps, cooled it to 1400 K in 9 ps and then to 100 K, and relaxed it. r²SCAN at 500 eV (PAW, Γ point, dipole correction) then relaxed it for up to 12 steps, towards 0.12 eV/Å. Atoms tagged 0 stayed where the potentials put them, and those tagged 2 moved as one body. The undoped stacks' and crystalline oxides' values were calculated beforehand in the DFT code, with the same PAW files. A threshold shift is the vacuum step of a blank, which is the same stack with a layer of HfO₂, less this stack's.", "check_against_measurements": "This method missed its check: for six elements, differences between mean shifts were 0.32 V off, where 0.25 was allowed and predicting no change gives 0.44. That supports a large change's direction, and not its size. The other quantities are unchecked. No measured shift was compared for Sn. Measured with Y alone, in other stacks: −0.14 V for 0.1 nm of its oxide, and −0.22 V for 0.7 nm (Zheng et al., IEEE Transactions on Electron Devices, 2022).", "limits": "There is no silicon channel, gate metal or fixed charge, and the layer was put at the interface by hand. The potentials have no explicit long-range electrostatics. PET-MAD's energies favour large dipoles more than r²SCAN's do, so it probably exaggerates differences between layers. The slab's free faces can set its gap. The melt's height is fixed by an assumed volume for each oxide, which the added thickness mostly repeats.", "note": "This is one small glass. Its step scatters from glass to glass by 0.6 to 1.2 V, depending on the layer, so only the mean of many is a prediction. A state's shares are as the DFT code divides it among the atoms, and another division would give other shares.", "zero_of_the_shifts": "The blank only adds HfO₂ to HfO₂, which should shift nothing, yet its vacuum step lies 0.26 ± 0.05 V from that of the stack with no layer, for an unknown cause. So the zero of these shifts is unsure by about that much, and those from the blank were mostly more negative than the measured ones. This layer's mean shift is negative from the blank and positive from the stack with no layer, so the calculation doesn't show which way it moves a threshold.", "threshold_shift_of_all_cells_V": {"mean": -0.056, "standard_error": 0.067, "cells": 123, "mean_from_the_stack_with_no_layer": 0.187}, "r2SCAN": {"vacuum_step_hafnia_less_silica_eV": 0.267, "slab_gap_eV": 1.655, "highest_filled_state_shares": {"Si": 0.0, "O": 0.96, "Hf": 0.04, "Sn": 0.0, "Y": 0.0}, "lowest_empty_state_shares": {"Si": 0.03, "O": 0.56, "Hf": 0.04, "Sn": 0.37, "Y": 0.01}, "threshold_shift_V": -1.747, "largest_force_left_eV_per_angstrom": 0.1, "dopants": {"Sn": {"effective_coordination_number": 4.99, "oxygen_bond_angstrom": 2.027, "share_of_its_oxygens_on_Si": 0.22, "share_of_its_oxygens_on_Hf": 0.65}, "Y": {"effective_coordination_number": 4.96, "oxygen_bond_angstrom": 2.24, "share_of_its_oxygens_on_Si": 0.89, "share_of_its_oxygens_on_Hf": 0.33}}, "Si_O_Si_bridges": 41, "oxygens_on_one_Si": 14, "O_O_bonds": 0}, "structure_from_the_learned_potentials": {"cell_angstrom": [10.5, 10.5, 29.0], "elements": "Si O Si O O O O O O Si O O Si O O O Si O O O Si O O O Si O O O O O Si O Si Si Si Si Si Si O O O O O Si Si O O O Si O O Si O Si Si O O Si O Si O O O O Si O O O O O Si O O Hf O O O O O O O O Hf Hf O Hf O O Hf O O O O O O O O O Hf Hf Hf Hf Hf Hf Hf O Hf O O O O O Hf Hf Hf Hf O O O Hf O O O Hf O O O Hf O O O O O Hf Hf O O O O Hf O Hf O O Sn O O O O O O O Y O O O Sn O O Sn Sn Sn O Y Sn O O", "tags": "00101001100001000111111100000101000011100011011011010110011001000110111021122122111211212121211222121211122111121121221122221122221212211212122111111111111111111111111", "positions_angstrom": [[4.132, 8.754, 5.794], [2.688, 8.373, 5.093], [0.64, 9.793, 12.454], [7.721, 10.191, 6.156], [7.502, 6.08, 11.963], [3.812, 10.216, 6.402], [1.936, 1.716, 5.913], [1.614, 2.228, 10.422], [5.484, 6.7, 10.377], [5.612, 3.394, 6.506], [0.353, 2.418, 8.003], [10.269, 0.332, 6.509], [8.254, 7.881, 8.33], [9.199, 2.535, 10.221], [8.756, 3.938, 7.765], [3.432, 5.638, 8.213], [9.342, 2.672, 8.596], [10.241, 2.733, 12.585], [1.412, 6.421, 12.91], [6.051, 1.629, 10.122], [4.673, 8.088, 10.451], [6.146, 4.202, 10.73], [2.549, 10.372, 17.941], [1.704, 6.395, 10.131], [0.407, 1.832, 6.464], [3.043, 1.366, 8.182], [9.001, 9.326, 8.313], [4.945, 4.82, 6.083], [0.233, 7.231, 5.414], [1.067, 8.625, 11.437], [9.237, 6.753, 5.852], [3.52, 8.074, 9.36], [8.638, 3.799, 6.138], [2.546, 6.866, 8.838], [3.883, 5.871, 6.658], [1.753, 7.31, 5.94], [0.955, 6.968, 11.479], [5.281, 0.418, 10.896], [3.923, 3.156, 9.941], [9.83, 2.774, 5.637], [2.514, 5.866, 5.762], [5.71, 3.415, 8.111], [3.677, 0.659, 10.633], [9.31, 1.742, 11.638], [7.04, 8.724, 5.936], [5.054, 5.776, 12.781], [10.078, 0.289, 11.682], [8.46, 1.379, 8.118], [5.525, 3.135, 9.692], [2.977, 10.357, 15.42], [4.424, 7.41, 6.682], [8.474, 7.234, 11.36], [5.634, 8.903, 5.132], [6.05, 5.637, 11.469], [3.84, 10.474, 16.848], [9.16, 6.843, 7.475], [8.917, 5.226, 5.425], [3.018, 1.837, 9.707], [7.99, 7.446, 9.822], [3.354, 1.25, 6.614], [6.888, 8.104, 7.458], [8.414, 8.569, 12.231], [7.098, 3.296, 5.841], [4.581, 2.198, 6.102], [8.854, 0.055, 7.268], [10.31, 3.602, 15.179], [5.455, 0.345, 12.507], [1.863, 7.658, 7.559], [9.922, 6.559, 11.253], [5.604, 9.426, 10.31], [4.574, 7.226, 13.326], [8.114, 7.74, 5.19], [9.194, 1.613, 23.853], [4.2, 3.337, 19.755], [6.781, 6.607, 16.173], [6.385, 1.611, 23.903], [9.195, 5.116, 23.851], [8.038, 8.632, 20.36], [1.455, 3.362, 22.092], [3.951, 8.612, 23.854], [5.641, 4.263, 17.3], [0.398, 3.673, 18.653], [6.67, 8.349, 17.199], [10.49, 10.36, 23.48], [7.68, 9.317, 15.616], [1.794, 5.19, 18.325], [3.946, 1.618, 23.849], [0.463, 6.612, 18.771], [7.823, 1.613, 22.38], [8.236, 5.096, 20.082], [3.986, 6.861, 21.894], [7.741, 4.26, 14.403], [9.201, 8.614, 23.854], [5.596, 2.191, 19.148], [2.764, 5.148, 20.15], [3.942, 5.116, 23.855], [6.384, 5.111, 23.905], [3.98, 3.369, 21.894], [1.611, 8.451, 18.562], [5.24, 6.862, 23.48], [8.965, 10.37, 19.753], [2.574, 5.113, 22.378], [1.267, 6.993, 14.888], [0.899, 10.287, 15.796], [4.113, 6.824, 19.817], [6.706, 3.363, 22.091], [10.492, 6.862, 23.476], [2.957, 6.874, 18.152], [10.394, 1.419, 19.593], [8.027, 1.612, 20.321], [5.335, 5.072, 19.888], [9.232, 3.361, 21.897], [1.658, 3.448, 15.592], [9.056, 3.148, 19.413], [7.822, 5.113, 22.38], [1.562, 1.808, 18.613], [9.234, 10.361, 21.896], [1.136, 5.113, 23.901], [3.359, 7.489, 14.348], [9.286, 7.125, 19.797], [1.135, 1.611, 23.907], [6.392, 8.614, 23.906], [6.709, 10.361, 22.088], [5.235, 3.363, 23.478], [5.702, 7.303, 18.725], [9.886, 6.584, 15.139], [6.71, 6.864, 22.093], [5.242, 10.361, 23.478], [1.459, 10.363, 22.092], [3.985, 10.359, 21.897], [10.488, 8.891, 19.685], [9.235, 6.864, 21.894], [2.867, 3.42, 18.02], [2.578, 8.614, 22.38], [2.571, 1.613, 22.381], [9.667, 0.792, 14.922], [8.17, 7.161, 18.191], [1.461, 6.864, 22.086], [1.782, 5.374, 16.162], [10.486, 3.361, 23.48], [2.803, 8.412, 20.183], [7.827, 8.613, 22.381], [1.142, 8.611, 23.903], [10.22, 10.285, 17.415], [6.778, 5.514, 18.444], [7.601, 9.964, 18.191], [5.657, 8.371, 13.739], [2.741, 1.88, 20.185], [8.039, 1.582, 12.641], [1.332, 8.378, 16.421], [3.96, 8.073, 11.949], [7.186, 1.622, 15.502], [7.342, 9.821, 13.528], [4.558, 1.4, 16.696], [8.247, 2.069, 17.8], [0.588, 9.146, 13.969], [6.208, 2.398, 17.257], [4.876, 9.27, 16.956], [2.562, 3.121, 13.839], [8.465, 0.39, 16.611], [1.656, 2.328, 12.361], [8.39, 5.524, 15.769], [8.395, 4.573, 17.551], [3.787, 9.792, 13.544], [8.737, 2.589, 14.388], [1.392, 1.715, 16.483], [1.902, 0.371, 12.755]]}, "structure_after_r2SCAN": {"cell_angstrom": [10.5, 10.5, 29.0], "elements": "Si O Si O O O O O O Si O O Si O O O Si O O O Si O O O Si O O O O O Si O Si Si Si Si Si Si O O O O O Si Si O O O Si O O Si O Si Si O O Si O Si O O O O Si O O O O O Si O O Hf O O O O O O O O Hf Hf O Hf O O Hf O O O O O O O O O Hf Hf Hf Hf Hf Hf Hf O Hf O O O O O Hf Hf Hf Hf O O O Hf O O O Hf O O O Hf O O O O O Hf Hf O O O O Hf O Hf O O Sn O O O O O O O Y O O O Sn O O Sn Sn Sn O Y Sn O O", "tags": "00101001100001000111111100000101000011100011011011010110011001000110111021122122111211212121211222121211122111121121221122221122221212211212122111111111111111111111111", "positions_angstrom": [[4.132, 8.754, 5.794], [2.688, 8.373, 5.093], [0.661, 9.859, 12.358], [7.721, 10.191, 6.156], [7.508, 6.12, 11.957], [3.812, 10.216, 6.402], [1.936, 1.716, 5.913], [1.628, 2.237, 10.394], [5.506, 6.715, 10.334], [5.612, 3.394, 6.506], [0.353, 2.418, 8.003], [10.269, 0.332, 6.509], [8.254, 7.881, 8.33], [9.194, 2.609, 10.198], [8.756, 3.938, 7.765], [3.432, 5.638, 8.213], [9.342, 2.672, 8.596], [10.303, 2.806, 12.505], [1.495, 6.487, 12.861], [6.081, 1.647, 10.066], [4.701, 8.108, 10.4], [6.154, 4.23, 10.723], [2.599, 10.538, 17.793], [1.703, 6.398, 10.115], [0.407, 1.832, 6.464], [3.043, 1.366, 8.182], [9.001, 9.326, 8.313], [4.945, 4.82, 6.083], [0.233, 7.231, 5.414], [1.065, 8.667, 11.352], [9.237, 6.753, 5.852], [3.533, 8.076, 9.323], [8.638, 3.799, 6.138], [2.546, 6.866, 8.838], [3.883, 5.871, 6.658], [1.753, 7.31, 5.94], [0.972, 7.014, 11.454], [5.32, 0.426, 10.826], [3.94, 3.156, 9.956], [9.83, 2.774, 5.637], [2.514, 5.866, 5.762], [5.71, 3.415, 8.111], [3.711, 0.653, 10.599], [9.348, 1.807, 11.6], [7.04, 8.724, 5.936], [5.058, 5.84, 12.756], [10.086, 0.344, 11.595], [8.46, 1.379, 8.118], [5.538, 3.156, 9.694], [2.991, 10.545, 15.277], [4.424, 7.41, 6.682], [8.505, 7.242, 11.349], [5.634, 8.903, 5.132], [6.06, 5.673, 11.457], [3.869, 10.674, 16.696], [9.16, 6.843, 7.475], [8.917, 5.226, 5.425], [3.032, 1.841, 9.704], [8.013, 7.42, 9.809], [3.354, 1.25, 6.614], [6.888, 8.104, 7.458], [8.481, 8.609, 12.162], [7.098, 3.296, 5.841], [4.581, 2.198, 6.102], [8.854, 0.055, 7.268], [10.438, 3.726, 15.04], [5.524, 0.381, 12.425], [1.863, 7.658, 7.559], [9.948, 6.553, 11.262], [5.634, 9.442, 10.218], [4.624, 7.312, 13.289], [8.114, 7.74, 5.19], [9.224, 1.802, 23.683], [4.196, 3.522, 19.612], [6.822, 6.834, 15.921], [6.414, 1.8, 23.734], [9.224, 5.304, 23.681], [8.048, 8.816, 20.183], [1.484, 3.551, 21.922], [3.98, 8.801, 23.684], [5.8, 4.48, 16.995], [0.438, 3.845, 18.538], [6.696, 8.519, 17.018], [10.519, 10.549, 23.31], [7.774, 9.48, 15.48], [1.8, 5.383, 18.182], [3.975, 1.807, 23.679], [0.478, 6.794, 18.636], [7.852, 1.802, 22.211], [8.241, 5.278, 19.921], [4.016, 7.05, 21.725], [7.836, 4.404, 14.24], [9.23, 8.803, 23.684], [5.627, 2.447, 18.953], [2.807, 5.321, 19.98], [3.972, 5.305, 23.685], [6.414, 5.3, 23.735], [4.009, 3.558, 21.725], [1.626, 8.627, 18.436], [5.269, 7.051, 23.31], [8.985, 10.552, 19.605], [2.603, 5.302, 22.209], [1.292, 7.139, 14.812], [0.925, 10.446, 15.674], [4.138, 7.013, 19.647], [6.735, 3.552, 21.921], [10.521, 7.051, 23.306], [2.976, 7.058, 18.002], [10.409, 1.608, 19.462], [8.034, 1.795, 20.139], [5.349, 5.245, 19.655], [9.261, 3.55, 21.727], [1.778, 3.592, 15.532], [9.088, 3.326, 19.28], [7.851, 5.302, 22.21], [1.565, 1.99, 18.473], [9.264, 10.55, 21.726], [1.165, 5.302, 23.732], [3.406, 7.65, 14.287], [9.294, 7.314, 19.639], [1.164, 1.8, 23.738], [6.421, 8.803, 23.736], [6.738, 10.55, 21.918], [5.264, 3.552, 23.308], [5.714, 7.472, 18.522], [9.909, 6.743, 15.002], [6.74, 7.053, 21.924], [5.272, 10.55, 23.309], [1.488, 10.552, 21.922], [4.014, 10.548, 21.727], [10.497, 9.061, 19.54], [9.264, 7.053, 21.724], [2.877, 3.609, 17.805], [2.607, 8.803, 22.21], [2.6, 1.802, 22.211], [9.728, 0.936, 14.788], [8.185, 7.349, 18.014], [1.49, 7.053, 21.916], [1.808, 5.548, 16.042], [10.515, 3.55, 23.31], [2.844, 8.604, 20.021], [7.856, 8.802, 22.212], [1.171, 8.8, 23.733], [10.254, 10.465, 17.301], [6.821, 5.687, 18.287], [7.6, 10.157, 18.028], [5.728, 8.449, 13.643], [2.77, 2.057, 20.008], [8.08, 1.684, 12.586], [1.354, 8.548, 16.305], [4.001, 8.125, 11.889], [7.235, 1.784, 15.355], [7.414, 9.914, 13.421], [4.583, 1.603, 16.532], [8.297, 2.275, 17.623], [0.61, 9.235, 13.869], [6.25, 2.59, 17.077], [4.929, 9.482, 16.725], [2.657, 3.207, 13.769], [8.507, 0.567, 16.487], [1.716, 2.416, 12.326], [8.4, 5.697, 15.616], [8.481, 4.799, 17.4], [3.832, 9.873, 13.467], [8.824, 2.741, 14.3], [1.42, 1.855, 16.36], [1.918, 0.442, 12.655]]}, "run_times": ["melt and quench of 2 cells with the learned potential PET-MAD, 64 runs (167 atoms): 2,192 to 5,399 s each on 4 vCPUs (AMD EPYC, Intel Xeon).", "r²SCAN relaxation, 127 runs (167 atoms): 117 to 1,279 s each on 16 vCPUs (AMD EPYC, Intel Xeon).", "HSE06 single point, 4 runs (167 atoms): 496 to 995 s each on 16 vCPUs (AMD EPYC, Intel Xeon)."]}